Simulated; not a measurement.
{"film": "amorphous In–Ga–Zn oxide (In:Ga:Zn = 1:4:1)", "defect": "one added F", "series": "Added F atoms in amorphous In–Ga–Zn oxide (In:Ga:Zn = 1:4:1), from site to site", "method": "Plane-wave PAW DFT in our DFT code, at the one k-point (¼, ¼, ¼) and at the film's own fixed lattice. r²SCAN found the structures, with the middle of a smooth cutoff at 330 eV in the searches and then at 540 eV. HSE06, DD-PBE0 and HISS are single points at those structures, at 510 eV. DD-PBE0 has 1/ε∞ = 0.294 of exact exchange, by the film's calculated ε∞, and HISS is a double range-separated hybrid. An even number of electrons was relaxed without spin, and then tested for a lower magnetic state in r²SCAN, but not in the hybrids. \"HSE06, relaxed\" is no single point, but has each structure converged again in HSE06. At each charge DFT relaxed starting structures about the site. Where a first round of those gave a form of the wanted sort, with an even number of electrons, a learned potential proposed more. The lowest form of that sort was taken, which needn't be the lowest in the cell. Where hops were searched, it then settled, step by step, into any lower minimum that it reaches with its charge kept, either over less than 0.2 eV or, if that minimum is no hop away, by a way no higher than its lowest hop. The film wasn't annealed about it. Only the ion F⁻ was searched, between the film's atoms or in the place of an O that it pushes out. The first starts lay within about 3.5 Å of the chosen O, and were followed wherever they relaxed to. A formation energy has the Fermi level at the same method's conduction edge, counts F from ½F₂ at rest, and has Kumagai and Oba's correction for a charge's images. The edges are from a 2×2×2 mesh through Γ. Electrons that spread over more than a quarter of the atoms are the band's, and give no value. Atoms' charges and spins, lengths and harmonic wavenumbers are r²SCAN's, the last with all but the defect's own atoms held. A free energy adds the ideal gases, those atoms' modes and an O₂'s spin states, less the chosen O's three modes for each O of the film that those atoms include or replace, and no other change in the film's vibrations or edges. To see whether the glass itself had relaxed, each of r²SCAN's forms was undone and relaxed, which can miss a gain. A form one hop away wasn't, and may include one. It's the end of a hop that was recorded, and others may end lower. In, Ga and Zn count as bonded to O, F or N within 2.65, 2.35 and 2.5 Å, and to Cl within 0.35 more. Two anions are bonded within 2.1 Å, or 2.3 with Cl. A metal's count of O leaves out an added O₂. Its bond to O is broken or made if it passes that length by 0.15 Å on both sides. Coordinates are in Å from the middle of the defect's anions, or from the O that has most of a lone hole, as are a form's distances to the chosen site and to other forms. The film's change leaves out any atom that is added or taken out, with its bonds.", "film's_making": "The film is modelled by 8 cubic, periodic and stoichiometric cells of 174 atoms, with no surface and no hydrogen of their own. A learned potential cooled each from a melt, at 10 K/ps from 1,900 to 700 K, at no pressure. r²SCAN relaxed the cells to zero pressure, though a cube keeps a shear stress of about 1 GPa, and aged them: it put a vacancy (neutral, and +2) or a proton at each O, or a hydride beside each metal atom, relaxed, undid that and relaxed again, and kept any form that was over 0.04 eV lower with no O–O or metal–metal bond. A wider search can still find lower ones. A sputtered or ALD film isn't made so, and its structure may differ.", "known_errors": "At 30 sites of ten such defects in three compositions, r²SCAN's search was repeated with up to twice the starts and other random shakes. Of their 55 forms, 51 kept their energy within 0.05 eV. The other four differed by 0.3 to 0.5 eV (20 to 35% of r²SCAN's mean gap), two each way, so a search can miss a lower form. In cells four times as large, relaxed again in r²SCAN at the lower cutoff and with no new search, 55 formation energies moved by 0.13 eV, and 39 levels by 0.12 (root mean squares; both about 9% of that gap). Those of charged added O, of two holes and of two trapped electrons moved by up to 0.5. At the same structures, 16 r²SCAN levels differed in VASP by 0.04 eV, and 47 formation energies by 0.08 (root mean squares; 3 and 6% of that gap).", "lab_check": "No energy or level of this defect in an amorphous film was compared with a measurement, so those and their trends with composition are unchecked. In crystals, the enthalpies of making ZnF₂ and GaF₃ from their metals' oxides and F₂, with O₂ given off, were compared with measured ones, at 298 K and with r²SCAN's harmonic modes. HSE06's were 2.5% off (0.05 eV for each F; a root mean square), within our bar of 0.2 eV, r²SCAN's and DD-PBE0's 3%, and HISS's 6%. HSE06's gap of amorphous InGaZnO₄ is 21% under measured ones, and DD-PBE0's and HISS's are 8 to 9% over.", "cell": {"atoms": "In12 Ga48 Zn12 O102", "side_Å": 12.95, "film's_density_g/cm³": 5.53}, "site": "cell 3, site 134, an O that was chosen at random, apart from its cell's others", "cell's_gap_eV": {"r²SCAN": 1.98, "HSE06": 3.14, "DD-PBE0": 4.28, "HISS": 4.07, "HSE06, relaxed": 3.17}, "calculated_static_permittivity_in_the_correction": 11.9, "charges": [{"charge": "−1", "starting_structures": "54", "it_is": "a fluoride ion", "its_anions": [{"atom": "F", "its_metals_(and_how_many_O_each_has)": "Ga at 1.95 Å (4 O), In at 2.33 Å (4 O), In at 2.38 Å (5 O)", "Bader_charge_e": -0.81}], "from_the_chosen_site_Å": 6.63, "film's_change": {"furthest_move": "O by 0.47 Å", "bonds_made": "1 Zn–O"}, "atoms_within_3.5_Å_xyz": "F 0.00 0.00 0.00; Ga 0.32 -0.86 -1.72; In -2.03 -1.02 0.50; In 1.90 1.43 0.18; O 1.93 0.12 -1.57; O -1.60 -1.42 -1.47; O -1.73 0.61 1.87; O 1.46 0.77 2.19; Ga -0.23 1.32 2.65; O 0.99 -2.55 -1.37; O 0.76 3.19 0.41; O -0.44 -0.21 -3.32; O -1.47 -2.81 1.23", "its_own_atoms'_wavenumbers_cm⁻¹": [412, 325, 106], "formation_energy_eV": {"r²SCAN": -3.73, "HSE06": -3.74, "DD-PBE0": -4.27, "HISS": -4.34, "HSE06, relaxed": -3.76}, "of_which_the_images'_correction_in_r²SCAN_eV": 0.11, "to_add_for_a_free_energy_eV": {"against": "1 bar of F₂", "100 °C": 0.31, "250 °C": 0.43}}], "note_on_the_runs": "A run of rough relaxations has up to four, with the time of all and the steps of the longest.", "run_times": ["rough r²SCAN relaxations of a search, in our DFT code, 17 runs (174 to 175 atoms): 87 to 1,536 s each on 4 vCPUs (AMD EPYC, Intel Xeon).", "relaxations with a learned potential, and not DFT (175 atoms): 8 s on one shared H100.", "r²SCAN relaxation and single point, in our DFT code, 2 runs (174 to 175 atoms): 247 to 627 s each on 8 vCPUs (Intel Xeon).", "single points in HSE06, DD-PBE0, HISS, with the search for lower states, in our DFT code (175 atoms): 42 s on one H100.", "HSE06 relaxation and single point, in our DFT code (175 atoms): 35 s on one H100.", "r²SCAN force constants by finite differences, in our DFT code, 2 runs (174 to 175 atoms): 177 to 254 s each on 8 vCPUs (AMD EPYC).", "the molecule F₂ in each method, with its modes, in our DFT code (2 atoms): 341 s on 8 vCPUs (Intel Xeon).", "single points in HSE06, DD-PBE0, HISS, with the search for lower states, in our DFT code (174 atoms): 748 s on 16 vCPUs (AMD EPYC).", "HSE06 relaxation and single point, in our DFT code (174 atoms): 477 s on 16 vCPUs (AMD EPYC).", "single points in r²SCAN, HSE06, DD-PBE0, HISS, with the search for lower states, in our DFT code (174 atoms): 3,505 s on 32 vCPUs (Intel Xeon).", "single points in HSE06, with the search for lower states, in our DFT code (174 atoms): 40 s on one H100."]}